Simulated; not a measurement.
{"property": "energy of a planar fault", "host": "Ru", "host_structure": "hcp", "fault": "I2 stacking fault on (0 0 0 1)", "condition": "−2% of biaxial strain", "series": ["The I2 stacking fault on (0 0 0 1) in hcp Ru, by biaxial strain"], "definition": "The energy is the excess over the perfect crystal, for each unit of the fault's area. The strain lies in the fault's plane, and the crystal is free along the normal.", "method": "r²SCAN, with plane waves and PAW, in a periodic cell of 12 atoms with no vacuum, and one fault in its 26 Å. The stacking defines the structure, so none was searched for. The atoms and the cell relaxed along the normal, keeping the threefold symmetry. The plane waves faded out smoothly about a cutoff of 450 eV, with Gaussian smearing of 0.2 eV, and energies are taken to zero width. It was relaxed on 23×23×3 (generalised) k-points, and its energy is on 42×42×6 (generalised). The DFT code's search for lower electronic states ran on each final structure, and included magnetic ones. PBEsol, RPBE and LDA repeated it as single points on r²SCAN's structures, at 360, 360 and 360 eV. The structures were scaled by 0.996 for PBEsol, 1.011 for RPBE and 0.990 for LDA, which brings the pure host to that functional's own volume. There is no spin–orbit coupling, and no vibration or temperature. Neighbours are listed out to 3.22 Å, or to 1.22 times the nearest one's distance if that is more.", "known_errors": "Against measured intrinsic faults in eight fcc metals, three of them from compilations, the median error was 7% (11 mJ/m²) in r²SCAN, 9% in PBEsol and 21% in RPBE. Other stackings weren't checked, nor any hcp metal but Co. Cells half as long again moved 14 faults' energies by 1.2 mJ/m² (0.5%) on average, and at most by 9 (2.5%). A metal's expansion is an estimate, corrected by the finer mesh's stress and a guessed stiffness, and can differ by 0.05 Å from its relaxed structure's. The effect of strain or of carriers hasn't been checked against measurements.", "fault_energy_mJ_per_m2": {"r2SCAN": 592, "PBEsol": 583, "RPBE": 521, "LDA": 601}, "agreement": "The methods agree on the sign. They span 80, or 14% of their mean size.", "at_the_fault_r2SCAN": {"energy_for_each_cell_of_the_plane_meV": 224.8, "area_of_that_cell_ang2": 6.08, "on_the_coarser_mesh_mJ_per_m2": 601, "expansion_along_the_normal_ang": 0.07, "layers_by_cubic_or_hexagonal_stacking": "hhhhhcchhhhh", "nearest_inequivalent_atoms": [{"element": "Ru", "height_ang": -5.41, "stacking": "hexagonal", "neighbours_ang": "3 Ru at 2.628, 9 Ru at 2.650", "bader_charge_e": 0.0}, {"element": "Ru", "height_ang": -3.28, "stacking": "hexagonal", "neighbours_ang": "3 Ru at 2.628, 3 Ru at 2.643, 6 Ru at 2.650", "bader_charge_e": 0.01}, {"element": "Ru", "height_ang": -1.12, "stacking": "cubic", "neighbours_ang": "3 Ru at 2.643, 6 Ru at 2.650, 3 Ru at 2.717", "bader_charge_e": -0.01}]}, "perfect_crystal_r2SCAN": {"space_group": "P6_3/mmc (194)", "unstrained_cell_to_which_the_indices_refer": {"a_ang": 2.704, "b_ang": 2.704, "c_ang": 4.263, "alpha": 90.0, "beta": 90.0, "gamma": 120.0}, "bulk_modulus_at_fixed_shape_and_sites_GPa": 338, "stress_xx_yy_zz_GPa_tension_positive": [-15.9, -15.9, 0.0], "atoms": [{"element": "Ru", "neighbours_ang": "6 Ru at 2.642, 6 Ru at 2.650", "bader_charge_e": 0.0}]}, "structure_r2SCAN": {"space_group": "R-3m (166)", "cell_ang": [[2.65, 0.0, 0.0], [1.325, 2.295, 0.0], [-1.325, -0.765, 25.928]], "atoms_ang": ["Ru 0.000 0.000 -0.038", "Ru 1.325 0.765 2.115", "Ru 0.000 0.000 4.272", "Ru 1.325 0.765 6.434", "Ru 0.000 0.000 8.571", "Ru 1.325 0.765 10.727", "Ru 2.650 1.530 12.972", "Ru 0.000 0.000 15.127", "Ru 2.650 1.530 17.264", "Ru 0.000 0.000 19.427", "Ru 2.650 1.530 21.584", "Ru 0.000 0.000 23.736"]}, "run_times": ["r²SCAN relaxation of the perfect crystal, in the DFT code (2 atoms): 19 s on 8 vCPUs (AMD EPYC).", "r²SCAN relaxation of a fault, with single points of it and of the perfect crystal, in the DFT code (12 atoms): 262 s on 16 vCPUs (AMD EPYC).", "PBEsol search for the perfect crystal's volume, in the DFT code (2 atoms): 7 s on 8 vCPUs (AMD EPYC).", "PBEsol single points on r²SCAN's structures, in the DFT code (12 atoms): 90 s on 16 vCPUs (AMD EPYC).", "RPBE search for the perfect crystal's volume, in the DFT code (2 atoms): 9 s on 8 vCPUs (AMD EPYC).", "RPBE single points on r²SCAN's structures, in the DFT code (12 atoms): 90 s on 16 vCPUs (AMD EPYC).", "LDA search for the perfect crystal's volume, in the DFT code (2 atoms): 7 s on 8 vCPUs (AMD EPYC).", "LDA single points on r²SCAN's structures, in the DFT code (12 atoms): 87 s on 16 vCPUs (AMD EPYC)."]}